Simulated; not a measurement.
{"formula": "Sr4MnTaO8", "space_group": "Cmmm", "property": "phonon spectrum", "method": {"name": "harmonic phonons by finite displacements in r²SCAN+U", "program": "Our DFT code for the forces and phonopy 4.13 for the interpolation, with our own scripts for the force constants and sums", "known_error": "In our tests of r²SCAN, 11 of 136 crystals with a measured structure had an imaginary mode, and in 7 crystals whose lowest mode was at 20i to 73i cm⁻¹, VASP's lay within 9 cm⁻¹ of it."}, "notes": ["The force constants are from frozen waves at 8 distinct wavevectors, on a superlattice that is at least 11 Å across.", "Its magnetic state has less symmetry than its space group, as has any distortion that comes with it, which can split modes, and where it makes two kinds of one named point, the softer is listed.", "The LO–TO splitting is from Born charges and ε∞ found by perturbation theory in our DFT code with PBEsol+U, on the crystal as relaxed in PBEsol+U, with a U of 3.9 eV on Mn, so the longitudinal modes and the highest frequency are less sure than the rest.", "The zone's boundary is listed only where a wave doubles the cell.", "The dispersion's lines are in the reciprocal axes of the conventional cell, and run from Γ up to the wave that doubles the primitive cell. A point with * is interpolated, which is least sure for the lowest branches, and can make a real mode imaginary. At ζ = 0 the longitudinal modes have their shift for that direction. The moments make some equivalent directions unlike. Each line is only one of those, and its indices don't say which.", "A negative frequency is an imaginary one.", "Wavevectors q are in the reciprocal axes of the conventional cell. After ≡ comes the shortest equivalent one.", "The values leave out spin–orbit coupling.", "The remaining notes are on the crystal's structure and ground state.", "In our tests on oxides, the gap in r²SCAN with a U missed measured ones by 0.5 eV on average, and was about as often too wide as too narrow.", "r²SCAN+U can choose the wrong magnetic order, or give one to a crystal that really has none."], "caution": "Some of these results are doubtful; see the notes after them.", "values": {"has_imaginary_modes": true, "most_imaginary_frequency_cm-1": -94, "most_imaginary_at": "q = (0, 0, 1/2)", "highest_frequency_cm-1": 841, "optical_frequencies_at_gamma_cm-1": [-41, 61, 85, 92, 101, 103, 104, 123, 124, 134, 136, 172, 185, 193, 193, 210, 212, 222, 225, 242, 254, 254, 268, 272, 281, 364, 369, 377, 393, 402, 442, 473, 514, 520, 527, 614, 619, 620, 840], "frequencies_at_zone_boundary_cm-1": {"q = (0, 0, 1/2)": [-94, 67, 79, 86, 86, 100, 102, 103, 105, 112, 132, 135, 150, 167, 173, 173, 187, 191, 191, 197, 210, 225, 243, 267, 267, 277, 343, 344, 355, 360, 385, 402, 406, 414, 451, 476, 520, 520, 595, 669, 748, 827], "q = (1/2, 1/2, 0)": [-83, 65, 77, 81, 89, 100, 102, 105, 113, 125, 144, 148, 154, 156, 157, 163, 168, 184, 198, 207, 215, 223, 224, 265, 267, 273, 338, 348, 352, 369, 382, 403, 414, 414, 425, 504, 518, 549, 588, 668, 746, 827], "q = (1, 0, 1/2) ≡ (0, 1, 1/2)": [-72, 67, 74, 74, 92, 102, 106, 110, 123, 130, 138, 141, 142, 146, 168, 171, 173, 184, 184, 207, 212, 214, 222, 261, 266, 282, 334, 350, 352, 377, 381, 405, 415, 418, 418, 504, 531, 559, 588, 669, 740, 827], "q = (1, 0, 0) ≡ (0, 1, 0)": [-47, 59, 64, 65, 83, 90, 92, 93, 102, 126, 126, 130, 138, 150, 167, 171, 185, 190, 195, 227, 227, 230, 239, 243, 249, 272, 273, 280, 365, 376, 393, 402, 415, 443, 501, 520, 527, 611, 619, 620, 661, 841], "q = (1/2, 1/2, 1/2)": [74, 78, 82, 103, 105, 106, 109, 112, 113, 118, 125, 141, 143, 147, 186, 192, 192, 206, 233, 236, 243, 247, 252, 253, 262, 301, 302, 332, 345, 364, 409, 417, 420, 420, 507, 511, 541, 559, 614, 614, 766, 785]}, "dispersion_cm-1": {"(ζ, 0, 0)": {"ζ = 0": [-41, 0, 0, 0, 61, 86, 92, 101, 103, 104, 124, 134, 136, 161, 172, 185, 193, 194, 210, 212, 222, 225, 242, 254, 254, 272, 281, 359, 369, 377, 393, 402, 415, 442, 473, 514, 520, 527, 614, 619, 710, 840], "ζ = 1/2*": [-83, 65, 80, 81, 90, 102, 103, 103, 106, 128, 139, 140, 142, 159, 160, 176, 180, 190, 191, 202, 213, 219, 227, 265, 270, 273, 338, 349, 353, 380, 382, 391, 403, 422, 432, 496, 518, 547, 590, 668, 746, 827], "ζ = 1": [-47, 59, 64, 65, 83, 90, 92, 93, 102, 126, 126, 130, 138, 150, 167, 171, 185, 190, 195, 227, 227, 230, 239, 243, 249, 272, 273, 280, 365, 376, 393, 402, 415, 443, 501, 520, 527, 611, 619, 620, 661, 841]}, "(0, ζ, 0)": {"ζ = 0": [-41, 0, 0, 0, 61, 85, 92, 101, 103, 104, 123, 124, 134, 136, 172, 190, 193, 193, 210, 212, 222, 242, 254, 254, 254, 268, 272, 281, 364, 377, 393, 402, 419, 442, 500, 514, 527, 614, 619, 620, 657, 840], "ζ = 1/2*": [26, 32, 44, 44, 85, 88, 92, 95, 99, 100, 125, 127, 148, 154, 155, 156, 181, 206, 213, 216, 228, 235, 248, 249, 250, 270, 272, 280, 369, 370, 399, 399, 415, 444, 506, 513, 527, 611, 619, 620, 659, 841], "ζ = 1": [-47, 59, 64, 65, 83, 90, 92, 93, 102, 126, 126, 130, 138, 150, 167, 171, 185, 190, 195, 227, 227, 230, 239, 243, 249, 272, 273, 280, 365, 376, 393, 402, 415, 443, 501, 520, 527, 611, 619, 620, 661, 841]}, "(0, 0, ζ)": {"ζ = 0": [-41, 0, 0, 0, 61, 85, 92, 101, 103, 104, 123, 134, 136, 162, 172, 185, 193, 193, 210, 213, 222, 225, 244, 254, 254, 268, 281, 364, 369, 373, 393, 402, 414, 442, 473, 514, 520, 527, 614, 620, 709, 840], "ζ = 1/4*": [-40, 44, 60, 72, 81, 82, 98, 105, 105, 116, 127, 135, 139, 153, 174, 180, 184, 190, 210, 216, 218, 221, 234, 255, 264, 264, 318, 355, 360, 368, 396, 401, 414, 447, 452, 474, 517, 520, 603, 654, 729, 835], "ζ = 1/2": [-94, 67, 79, 86, 86, 100, 102, 103, 105, 112, 132, 135, 150, 167, 173, 173, 187, 191, 191, 197, 210, 225, 243, 267, 267, 277, 343, 344, 355, 360, 385, 402, 406, 414, 451, 476, 520, 520, 595, 669, 748, 827]}}, "density_of_states": {"bin_width_cm-1": 50, "percent_of_modes": [1, 13, 17, 12, 12, 7, 5, 7, 8, 2, 5, 3, 3, 1, 1, 1, 2], "percent_imaginary": 0.6}, "mean_frequency_cm-1": null, "zero_point_energy_meV_per_atom": null, "vibrational_entropy_J_per_K_mol_atoms": null, "isochoric_heat_capacity_J_per_K_mol_atoms": null}, "structure": {"cell": {"a": 5.663, "b": 12.419, "c": 5.65}, "sites": [["Sr", "4i", 0, 0.3537, 0], ["Sr", "4j", 0, 0.1425, 0.5], ["Mn", "2a", 0, 0, 0], ["Ta", "2c", 0.5, 0, 0.5], ["O", "4i", 0, 0.1566, 0], ["O", "4j", 0, 0.3376, 0.5], ["O", "8o", 0.2557, 0, 0.2554]], "relaxed_in": "r²SCAN+U (U = 1.7 eV on Mn)", "starting_structure": "a guess, made by putting other elements into another crystal's structure, and relaxing or resizing it with learned potentials"}, "ground_state": {"method": "r²SCAN+U", "program": "our DFT code", "energy_above_hull_meV_per_atom": 0, "magnetic_order": "antiferromagnetic"}, "notes_on_the_results": {"notes": ["There are imaginary modes at 6 of the 8 wavevectors that were calculated. The lowest calculated mode is 94i cm⁻¹ at q = (0, 0, 1/2). It has 61% of its kinetic energy on O and 31% on Ta, and moves the atoms mostly along a. O moves furthest. So the crystal would distort at 0 K, unless zero-point motion prevents it. Heat can make such a structure stable, which harmonic phonons can't show.", "The optical frequencies at Γ are without the shift of the longitudinal modes, which takes none above the highest.", "The sums over the modes don't count as values, since they need every mode to be real. With every imaginary mode, which is 0.6% of all, taken as a real one of the same size, the sums over the zone give a mean frequency of 285 cm⁻¹, a zero-point energy of 53.0 meV per atom, and at 298 K an entropy of 25.4 and a heat capacity of 20.7 J/(K·mol of atoms). The lowest gap in the spectrum runs from 766 to 785 cm⁻¹.", "The forces are those of its calculated antiferromagnetic order at 0 K."]}, "run_times": {"this_property": ["Our DFT code, r²SCAN+U single point, 119 runs (spin-polarised): from 34 s (28 atoms, 64 k-points) to 2.0 min (56 atoms, 32 k-points) on 16 vCPUs (AMD EPYC), summing to 2.4 h.", "Our DFT code, PBEsol+U single point, 2 runs (28 atoms, 24 k-points, spin-polarised): 29 to 36 s each on 4 vCPUs (AMD EPYC).", "Our DFT code, PBEsol+U single point, 2 runs (28 atoms, spin-polarised): 20 s (120 k-points) and 29 s (144 k-points) on 16 vCPUs (AMD EPYC).", "Our DFT code, PBEsol+U search for the lowest filling of the orbitals (28 atoms, 12 k-points, spin-polarised, light settings): 14 s on 4 vCPUs (AMD EPYC).", "Our DFT code, PBEsol+U relaxation (28 atoms, 60 k-points, spin-polarised, 6 steps): 32 s on 16 vCPUs (AMD EPYC).", "Our DFT code, PBEsol+U single point with band energies, 3 runs (28 atoms, 120 k-points, spin-polarised): from 33 s (bands at 34 k-points) to 49 s (bands at 105 k-points) on 16 vCPUs (AMD EPYC), summing to 2.0 min.", "Our DFT code, PBEsol+U DFPT permittivity and Born charges with their ground state (28 atoms, 60 k-points, further k-points of its own for the field's response, spin-polarised): 2.7 min on 16 vCPUs (AMD EPYC).", "phonopy, phonon spectrum and thermal properties from given force constants (14 atoms): 4 s on 4 vCPUs (AMD EPYC).", "phonopy, phonon density of states from given force constants (14 atoms): 2 s on 4 vCPUs (AMD EPYC).", "phonopy, phonon dispersion from given force constants (14 atoms): 2 s on 4 vCPUs (AMD EPYC).", "Together these used 41 vCPU-hours."]}}